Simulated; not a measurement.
{"material": "amorphous Sn₄₅Ga₂₈Si₂₀Hf₇ oxide", "family": "amorphous oxide semiconductors", "design": {"base": "Sn", "second": "Si", "second_percent": 20, "third": "Hf", "third_percent": 7, "fourth": "Ga", "fourth_percent": 28}, "nominal_atomic_percent": {"Ga": 9.79, "Hf": 2.45, "O": 65.03, "Si": 6.99, "Sn": 15.73}, "method": "The learned potential PET-MAD-S 1.6 cooled 6 melts of about 102 atoms (starting temperature 3500 to 3900 K) at 76 to 85 K/ps, with its pressure corrected to DFT's, to 45% of their starting temperature, and then to 300 K in a few ps. r²SCAN+rVV10 then relaxed each glass's atoms and volume at 0 K. Springs kept the hot anions from pairing. So fast a quench leaves more disorder than a real glass has, and the composition may really crystallise or unmix. VASP then calculated the cells in r²SCAN+rVV10 at one k-point, without spin. A cell counts as relaxed if no force is over 0.15 eV/Å. A learned potential proposes how the ions follow a strain or a field, and directions in which it slides are pinned. That can leave one cell's modulus a fifth too high. The moduli are Voigt's averages, an upper bound. Neighbours are counted within 1.32 times the cation's usual distance to its three nearest anions, and their means are over the cations. The mean bond length averages each kind of bond's median. The formation energy is from the elements' crystals and molecules, whose runs had their own cutoff and k-meshes, with no correction. The electrons' responses are plain r²SCAN's. The spectrum is of independent electrons on a finer mesh, with the empty bands raised by HSE06's shift. Tauc's line is fitted where α is 30,000 to 200,000 per cm, and no gap is given where it ends well below the cells' lowest transitions. The index is at 633 nm, from ε∞ in a finite field, with that spectrum's dispersion.", "check_against_measurements": {"summary": "Against measurements on dense films and bulk glasses of oxides and oxynitrides, this method's mean error, and its root-mean-square error in a change, were: density 1% low and 5% (45 cases); Young's modulus 18% low and 21% (29 cases); index 1% high and 3% (34 cases); dielectric constant κ 3% low and 37% (76 cases); Tauc gap 13% low and 23% (31 cases, and 1 with no value). Over amorphous materials of all sorts, they were 1% high and 2% for 50 bond lengths, and 1% high and 13% for 53 coordination numbers. No formation energy or thermal conductivity was compared.", "properties": {"density": {"bar": "met", "least_change_taken_as_resolved": "12%"}, "Young's modulus": {"bar": "missed, with an error in a change of 21% (23% among films), against a bar of 11% and 64% for predicting no change", "least_change_taken_as_resolved": "26%"}, "refractive index": {"bar": "missed, with an error in a change of 4.1% among films, against a bar of 3.5% and 19% for predicting no change", "least_change_taken_as_resolved": "7%"}, "dielectric constant κ": {"bar": "missed, with an error in a change of 37% (45% among films), against a bar of 15% and 90% for predicting no change", "least_change_taken_as_resolved": "57%"}, "mean bond length": {"bar": "missed, with an error in a change of 2.7% among films, against a bar of 2% and 22% for predicting no change", "least_change_taken_as_resolved": "4%"}, "mean coordination number": {"bar": "missed, with an error in a change of 13% (15% among films), against a bar of 10% and 69% for predicting no change", "least_change_taken_as_resolved": "17%"}}}, "density_g_per_cm3": {"mean": 5.589, "standard_error": 0.098, "cells": 6}, "youngs_modulus_gpa": {"mean": 107.197, "standard_error": 6.239, "cells": 6}, "refractive_index": {"mean": 1.909, "standard_error": 0.019, "cells": 4}, "static_dielectric_constant": {"mean": 12.174, "standard_error": 0.625, "cells": 4}, "mean_coordination": {"mean": 5.202, "standard_error": 0.064, "cells": 6}, "mean_bond_length_angstrom": {"mean": 1.962, "standard_error": 0.007, "cells": 6}, "formation_energy_ev_per_atom": {"mean": -2.164, "standard_error": 0.013, "cells": 6}, "reuss_lower_bound_on_youngs_modulus_gpa": 90.157, "neighbours": {"Ga": {"O": {"number": 4.783, "median_distance_angstrom": 1.906}}, "Hf": {"O": {"number": 6.733, "median_distance_angstrom": 2.147}}, "O": {"Ga": {"number": 0.725, "median_distance_angstrom": 1.906}, "Hf": {"number": 0.255, "median_distance_angstrom": 2.147}, "Si": {"number": 0.432, "median_distance_angstrom": 1.633}, "Sn": {"number": 1.386, "median_distance_angstrom": 2.061}}, "Si": {"O": {"number": 4.071, "median_distance_angstrom": 1.633}}, "Sn": {"O": {"number": 5.719, "median_distance_angstrom": 2.061}}}, "notes_on_the_results": {"remarks": ["HSE06's highest filled and lowest empty levels at Γ, which may be a defect's, lie 3.03, 3.41, 3.15, 3.28 eV apart in the cells. It puts the six levels on each side of the gap 1.16 eV further apart, on average, than r²SCAN does.", "No Tauc gap is given, since the fitted line ends below the cells' lowest transitions.", "The cells' own indices are 1.921, 1.862, 1.900, 1.953, and those cells' mean density is 5.604 g/cm³."]}, "run_times": ["melt and quench on the learned potential PET-MAD-S 1.6 (with VASP's single points, to correct its pressure), 6 runs (100 to 103 atoms): 2,214 to 4,654 s each on 16 vCPUs (AMD EPYC, Intel Xeon).", "r²SCAN+rVV10 relaxation in VASP, 6 runs (100 to 103 atoms): 617 to 1,129 s each on 16 vCPUs (AMD EPYC, Intel Xeon).", "r²SCAN response to a field in VASP, 4 runs (100 to 103 atoms): 1,318 to 2,853 s each on 16 vCPUs (AMD EPYC, Intel Xeon).", "r²SCAN+rVV10 force constants in VASP, 4 runs (100 to 103 atoms): 1,330 to 2,381 s each on 16 vCPUs (AMD EPYC, Intel Xeon).", "r²SCAN+rVV10 elastic constants in VASP, 6 runs (100 to 103 atoms): 1,872 to 4,043 s each on 16 vCPUs (AMD EPYC).", "HSE06 levels in VASP, 4 runs (100 to 103 atoms): 266 to 354 s each on 16 vCPUs (AMD EPYC).", "r²SCAN optical spectrum in VASP, 4 runs (100 to 103 atoms): 1,853 to 2,869 s each on 16 vCPUs (AMD EPYC).", "r²SCAN response to a field in VASP (again, by damped steps, as the Born charges had missed their sum rule) (103 atoms): 8,280 s on 16 vCPUs (AMD EPYC)."]}